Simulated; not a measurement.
{"formula": "Sr2PdGe2", "space_group": "C2/m", "property": "electric field gradients and quadrupole couplings", "method": {"name": "r²SCAN", "program": "our DFT code", "known_error": "In our tests on 74 crystals, 83 quadrupole couplings of various elements lay typically 10% from the measured ones, and within 25% four times in five, though small ones can be far off."}, "notes": ["The gradients are for atoms at rest. Vzz is the tensor's principal value of largest size. A coupling is the size of eQVzz/h, for the isotope's tabulated quadrupole moment Q (Stone, IAEA, INDC(NDS)-0833, 2021). A site's number counts its element's sites in the structure's order.", "The gradient at Pd is what is left of large parts that cancel. In our repeats of gradients over 0.3 × 10²¹ V/m² that passed our other checks, our DFT code's and VASP's sizes differed by over a quarter at 3 of 36 sites of Pd and 12 of 55 of Pt."], "caution": "Some of these results are doubtful; see the notes after them.", "values": {"sites": {"Sr1": {"Vzz_1e21_V_per_m2": 1.44, "asymmetry": 0.92, "isotope": "87Sr", "quadrupole_coupling_size_MHz": 10.6, "highest_NQR_line_MHz": 1.64}, "Sr2": {"Vzz_1e21_V_per_m2": -3.22, "asymmetry": 0.15, "isotope": "87Sr", "quadrupole_coupling_size_MHz": 23.7, "highest_NQR_line_MHz": 3.95}, "Pd": {"Vzz_1e21_V_per_m2": 13.3, "asymmetry": 0.2, "isotope": "105Pd", "quadrupole_coupling_size_MHz": 213, "highest_NQR_line_MHz": 63.3}, "Ge1": {"Vzz_1e21_V_per_m2": 5.75, "asymmetry": 0.45, "Vzz_axis": "at 82° to its shortest bond (to Ge)", "isotope": "73Ge", "quadrupole_coupling_size_MHz": 27.3, "highest_NQR_line_MHz": 4.47}, "Ge2": {"Vzz_1e21_V_per_m2": 5.91, "asymmetry": 0.49, "Vzz_axis": "towards a neighbouring Ge", "isotope": "73Ge", "quadrupole_coupling_size_MHz": 28.0, "highest_NQR_line_MHz": 4.58}}}, "structure": {"cell": {"a": 11.508, "b": 4.467, "c": 11.239, "beta": 116.29}, "sites": [["Sr", "4i", 0.0992, 0, 0.3964], ["Sr", "4i", 0.2884, 0, 0.8482], ["Pd", "4i", 0.4379, 0, 0.1817], ["Ge", "4i", 0.0426, 0, 0.9188], ["Ge", "4i", 0.3944, 0, 0.3896]], "relaxed_in": "r²SCAN", "starting_structure": "a calculated one from the Alexandria database"}, "ground_state": {"method": "r²SCAN", "program": "our DFT code", "energy_above_hull_meV_per_atom": 34, "magnetic_order": "none"}, "notes_on_the_results": {"notes": ["By Löwdin's projections, Ge1's p orbital along the axis of Vzz holds 0.98 electrons, and the two across it 0.99 each on average; Ge2's p orbital along the axis of Vzz holds 0.89 electrons, and the two across it 1.08 each on average. These counts move charge from anions to cations, so they compare only between sites with like neighbours, and to about 0.03 electron. In our tests an imbalance of under 0.2 electron followed the gradient poorly.", "At Sr1, Sr2 and Pd, a coarser mesh of k-points may change the gradient by up to a quarter, or by 0.04 × 10²¹ V/m² where it is small.", "Where the asymmetry is near 1, Vzz's sign and axis say little."]}, "run_times": {"this_property": ["Our DFT code, r²SCAN single point with electric field gradients, 2 runs (10 atoms): 20 s (864 k-points) and 38 s (1,620 k-points) on 16 vCPUs (AMD EPYC).", "Our DFT code, r²SCAN single point (10 atoms, 400 k-points): 19 s on 16 vCPUs (AMD EPYC).", "Together these used 21 vCPU-minutes."]}}